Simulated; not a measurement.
{"formula": "La7Nb3W4O30", "space_group": "P-1", "property": "spin–orbit splittings at the band edges", "method": {"name": "r²SCAN with spin–orbit coupling", "program": "dft", "known_error": "In our tests on 11 semiconductors with no atom heavier than tellurium, r²SCAN's split-off energies were typically 5% under the measured ones (in Carrier and Wei, arXiv:cond-mat/0403409), while its gaps are usually too narrow, and its spin splittings have had only one test against measurement (Sakano et al., arXiv:1205.3005)."}, "notes": ["The bands, and so the gap, were made self-consistent with spin–orbit coupling, with no atom moved.", "The crystal has an inversion, which with time reversal keeps every level twofold, so no band's spins are split.", "Coordinates of k are in the reciprocal axes of the conventional cell.", "The remaining notes are on the crystal's structure and ground state.", "In a wide-gap oxide of Ti, V, Nb, Ta, Mo or W, the gap in r²SCAN is typically 0 to 15% below the measured edge of absorption, by our tests."], "structure": {"cell": {"a": 6.874, "b": 10.116, "c": 10.171, "alpha": 115.14, "beta": 103.41, "gamma": 102.55}, "sites": [["La", "1a", 0, 0, 0], ["La", "2i", 0.1194, 0.7579, 0.5726], ["La", "2i", 0.3576, 0.8048, 0.2343], ["La", "2i", 0.4497, 0.575, 0.8089], ["Nb", "1d", 0.5, 0, 0], ["Nb", "2i", 0.0243, 0.3884, 0.1735], ["W", "2i", 0.1475, 0.1708, 0.7878], ["W", "2i", 0.3578, 0.211, 0.3798], ["O", "2i", 0.0135, 0.2228, 0.9389], ["O", "2i", 0.0387, 0.5138, 0.6501], ["O", "2i", 0.0506, 0.802, 0.3397], ["O", "2i", 0.0693, 0.0567, 0.2825], ["O", "2i", 0.2153, 0.2765, 0.2245], ["O", "2i", 0.22, 0.6142, 0.958], ["O", "2i", 0.2231, 0.8257, 0.857], ["O", "2i", 0.2566, 0.0444, 0.6597], ["O", "2i", 0.265, 0.5454, 0.2101], ["O", "2i", 0.2889, 0.3352, 0.5363], ["O", "2i", 0.356, 0.1404, 0.9625], ["O", "2i", 0.3696, 0.3472, 0.8633], ["O", "2i", 0.3885, 0.0354, 0.1733], ["O", "2i", 0.4012, 0.657, 0.6087], ["O", "2i", 0.4958, 0.8706, 0.5239]], "relaxed_in": "r²SCAN", "starting_structure": "a calculated one from the Materials Project"}, "values": {"r²SCAN_gap_without_the_coupling_eV": 3.79, "r²SCAN_gap_with_the_coupling_eV": 3.74, "valence_top_at": "zone-boundary point k = (0, 0.5, −0.5)", "conduction_bottom_at": "near k = (−0.04, 0.17, 0.13)", "valence_spin_splitting_meV": 0, "valence_spin_splitting_coefficient_α_eV_Å": 0, "conduction_spin_splitting_meV": 0, "conduction_spin_splitting_coefficient_α_eV_Å": 0}, "ground_state": {"method": "r²SCAN", "program": "dft", "energy_above_hull_meV_per_atom": 2, "magnetic_order": "none"}, "notes_on_the_results": {"notes": ["Without the coupling, neither edge is a threefold level that lies clear of the other bands, so no split-off energy is given."]}, "run_times": {"this_property": ["r²SCAN+SOC single point with band energies (44 atoms, 36 k-points, with a search for the band edges over many further k-points): 68 s on 16 vCPUs (AMD EPYC)."]}}